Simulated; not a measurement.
{"formula": "Sc2GeO5", "space_group": "C2/c", "property": "refractive index and optical absorption", "method": {"name": "r²SCAN by independent particles, moved to HSE06's gap, without excitons, local fields, phonons or spin–orbit coupling", "program": "dft", "known_error": "In our tests on 54 crystals with direct gaps over 1.2 eV, it missed the refractive index measured below the gap by 3% on average, while Abbe numbers were about a quarter too high, and absorption near the edge was often only half the measured."}, "notes": ["The onsets share the error of HSE06's gap. In our tests on 19 crystals other than halides to which it gave over 6 eV, HSE06 missed the measured gap, mostly an edge of absorption, by 0.65 eV on average, and was usually too narrow.", "The remaining notes are on the crystal's structure and ground state.", "The gap in r²SCAN is typically 20 to 30% too narrow, by our tests."], "caution": "The crystal's structure or ground state is in some doubt; see the notes after the results.", "values": {"refractive_index_at_long_wavelengths": 1.85, "electronic_permittivity": 3.42, "refractive_index_at_589_nm": 1.88, "refractive_index_at_589_nm_by_polarisation": {"at 19° from c": 1.86, "at 15° from a": 1.88, "along b": 1.88}, "birefringence_at_long_wavelengths": 0.02, "birefringence_at_589_nm": 0.02, "abbe_number": 45, "onset_of_direct_absorption_at_1_per_μm_eV": 6.26, "onset_above_band_gap_eV": 0.07, "onset_of_direct_absorption_at_10_per_μm_eV": 6.77, "direct_absorption_at_589_nm_per_μm": 0, "efficiency_of_an_ideal_solar_cell_0.5_μm_thick_by_direct_absorption_percent": 0.0}, "structure": {"cell": {"a": 10.918, "b": 10.491, "c": 10.654, "beta": 93.48}, "sites": [["Sc", "8f", 0.0113, 0.1405, 0.4299], ["Sc", "8f", 0.1548, 0.3512, 0.9382], ["Sc", "8f", 0.1767, 0.3152, 0.2454], ["Ge", "4e", 0, 0.8563, 0.25], ["Ge", "8f", 0.1674, 0.3938, 0.544], ["O", "4e", 0, 0.2369, 0.25], ["O", "8f", 0.0128, 0.0482, 0.6149], ["O", "8f", 0.0319, 0.3065, 0.5465], ["O", "8f", 0.1366, 0.2305, 0.7805], ["O", "8f", 0.1536, 0.4557, 0.1135], ["O", "8f", 0.1663, 0.2025, 0.0749], ["O", "8f", 0.1761, 0.4536, 0.3881], ["O", "8f", 0.1971, 0.1775, 0.3962]], "relaxed_in": "r²SCAN", "starting_structure": "a calculated one from the Materials Project"}, "ground_state": {"method": "r²SCAN", "program": "dft", "energy_above_hull_meV_per_atom": 0, "magnetic_order": "none"}, "notes_on_the_results": {"notes": ["Every transition is moved up by 1.22 eV, which makes the least direct gap 6.19 eV, as in HSE06. That is also its band gap, to within 0.02 eV.", "The transition across r²SCAN's least direct gap, at Γ, is weak: its Kane energy 2|p|²/m is 0.84 eV, as a mean over polarisations. The first transition at that point whose mean Kane energy is 1 eV or more lies 0.39 eV higher.", "Some polarisation reaches 1 per μm at 6.20 eV, and at 6.55 eV all of them do, a spread of 0.35 eV.", "Up to 13 eV, the mean ε₂, smoothed, has peaks of 5.3 at 8.0 eV and 5.5 at 10.1 eV.", "The remaining notes are on the crystal's structure and ground state.", "Learned potentials relaxed some other structures of this formula and put them higher, and DFT didn't calculate them, so one may still be lower."]}, "run_times": {"this_property": ["HSE06 single point with band energies (48 atoms, 8 k-points, bands at 2 k-points): 4.0 min on 16 vCPUs (AMD EPYC).", "r²SCAN single point with independent-particle optics, 2 runs (48 atoms, 30 k-points): 40 s (1 k-point for the optics, 146 empty bands) and 11 min (195 empty bands) on 16 vCPUs (AMD EPYC).", "Together these used 4.2 vCPU-hours."]}}